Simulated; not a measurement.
{"formula": "YFe2GaC", "space_group": "Cmcm", "property": "magnetocrystalline anisotropy and orbital moments", "method": {"name": "r²SCAN with spin–orbit coupling, in the projected form, by second variation, summed by tetrahedra, without the spins' canting", "program": "dft", "known_error": "On 20 ferromagnetic metals in our tests, given their measured structures and orders, it had the measured easy direction for 16 and the anisotropy constant within a factor of two for 10, but another order can reverse its sign. r²SCAN has no unique form for spins that can tilt. On 60 random magnets with small cells, in the DFT code but with smearing, older PAW data and coarser k-meshes, the spin–orbit part in its multicollinear form, which we trust less, differed from the projected form's by a median of 21%, and had the other sign for 6."}, "notes": ["The anisotropy is for 0 K, and includes the dipolar energy. We haven't tested the orbital moments against measurements.", "The remaining notes are on the crystal's structure and ground state.", "r²SCAN puts the magnetic metals Cr, Fe and Co too low in energy beside many of their compounds, so one that has been made can seem unstable, most of all where that element is among its competing phases.", "r²SCAN can give a metal moments that are too large, or that the real one lacks, and can choose the wrong order."], "values": {"anisotropy_constant_MJ_per_m3": 0.5, "anisotropy_energy_meV_per_magnetic_atom": 0.11, "easy_axis": "b", "hard_axis": "c", "direction_is_clear_of_the_k_point_error": true, "orbital_moments_μB": {"spins along b": {"Fe": 0.067, "Ga": -0.003}, "spins along a": {"Fe": 0.039, "Ga": -0.001}}}, "structure": {"cell": {"a": 3.642, "b": 10.804, "c": 7.271}, "sites": [["Y", "4c", 0, 0.4621, 0.25], ["Fe", "8f", 0, 0.1653, 0.054], ["Ga", "4c", 0, 0.7371, 0.25], ["C", "4a", 0, 0, 0]], "relaxed_in": "r²SCAN", "starting_structure": "a calculated one, made by putting other elements into a structure from the Materials Project or the Crystallography Open Database and relaxing it with the learned potential PET-OMat"}, "ground_state": {"method": "r²SCAN", "program": "dft", "energy_above_hull_meV_per_atom": 54, "magnetic_order": "antiferromagnetic"}, "notes_on_the_results": {"notes": ["In the calculated order, spins are parallel out to 2.85 Å, and opposed in 1/3 of the Fe–Fe pairs at 3.65 Å and in none at 4.42 Å. The real crystal's pattern can be another.", "Spin–orbit coupling is added to the collinear state by second variation. In r²SCAN the spin moments within atomic spheres are Fe ±2.09, Ga ±0.10 μB.", "The easiest direction is b. Spins along a cost 0.112 meV per magnetic atom more, and along c, the hardest, 0.272. The barrier between the first two is K = 0.50 MJ/m³, to within about 0.01 from the k-points and how they are summed.", "In meV per magnetic atom, the energy along a less that along b is made of +0.159 from spin–orbit coupling in second variation with smearing, +0.004 from removing the smearing and −0.051 from the dipolar fields between the atoms (without a sample's shape). Half the change in each element's spin–orbit energy is Y +0.010, Fe +0.171, Ga −0.016, C −0.002. That splits what two elements cause together equally between them, and would add up to the first part if second order were exact.", "Orbital moments are means over a site's atoms, projected on orthogonalised (Löwdin) atomic orbitals, in second variation, and positive where parallel to the atom's spin.", "The dipolar part is summed over the spin density of the run without spin–orbit coupling. It leaves out each atom's field on itself, taking an atom to be all the points that lie nearest to it. With touching spheres as the atoms, it would be −0.059 meV per magnetic atom, in place of −0.051.", "In its projected form, r²SCAN sees the spin density only along the direction that is being tested, so a tilt of the spins away from that direction has no exchange field. Symmetry lets the spins cant when they lie along some of these directions. The projected form leaves out the energy of that canting, which can exceed the whole anisotropy, and reverse its sign.", "The finest k-mesh has 1,296 points. The directions' energies are summed on it by tetrahedra, which have no smearing but converge more slowly with the k-mesh. The density, the spin and orbital moments and the elements' shares have a Gaussian smearing of 0.1 eV. The PAW data and the cutoff, of 561 eV, are the defaults of the DFT code."]}, "run_times": {"this_property": ["r²SCAN single point (20 atoms, 162 k-points, spin-polarised): 18 s on 8 vCPUs (Intel Xeon).", "NumPy and SciPy, dipolar sum over the spin density: 5 s on 8 vCPUs (Intel Xeon).", "r²SCAN single point with force-theorem magnetic anisotropy, continued from the converged state (20 atoms, 162 k-points, 1,296-point k-mesh for the non-self-consistent bands, spin-polarised): 5.9 min on 8 vCPUs (Intel Xeon).", "Together these used 50 vCPU-minutes."]}}